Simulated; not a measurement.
{"formula": "CeTeO5", "space_group": "C2/c", "property": "refractive index and optical absorption", "method": {"name": "r²SCAN by independent particles, moved to HSE06's gap, without excitons, local fields, phonons or spin–orbit coupling", "program": "dft", "known_error": "In our tests on 54 crystals with direct gaps over 1.2 eV, it missed the refractive index measured below the gap by 3% on average, while Abbe numbers were about a quarter too high, and absorption near the edge was often only half the measured."}, "notes": ["If p, d or f levels of Te form a band edge, spin–orbit coupling mixes them, which can brighten a weak or forbidden transition, though not one that parity forbids, and can shrink the spread between polarisations. r²SCAN misplaces the f levels of Ce, so the transitions from or to them are unreliable.", "The onsets share the error of HSE06's gap. In our three tests on gaps that end in an empty f level, HSE06 without spin–orbit coupling lay 0 to 1.1 eV above the measured optical gap.", "The remaining notes are on the crystal's structure and ground state.", "The gap in r²SCAN is typically 20 to 30% too narrow, by our tests.", "With spin–orbit coupling a gap in r²SCAN is usually too narrow, so it needn't be nearer the real one than the gap without."], "caution": "Some of these results are doubtful; see the notes after them.", "structure": {"cell": {"a": 8.861, "b": 6.521, "c": 7.614, "beta": 115.48}, "sites": [["Ce", "4e", 0, 0.4638, 0.25], ["Te", "4a", 0, 0, 0], ["O", "4e", 0, 0.0787, 0.25], ["O", "8f", 0.01, 0.29, 0.9712], ["O", "8f", 0.2351, 0.0171, 0.6205]], "relaxed_in": "r²SCAN", "starting_structure": "a calculated one from the Alexandria database"}, "values": {"refractive_index_at_long_wavelengths": 2.06, "electronic_permittivity": 4.25, "refractive_index_at_589_nm": 2.14, "refractive_index_at_589_nm_by_polarisation": {"along b": 2.05, "along c": 2.07, "perpendicular to the bc plane": 2.3}, "birefringence_at_long_wavelengths": 0.211, "birefringence_at_589_nm": 0.253, "abbe_number": 16, "onset_of_direct_absorption_at_1_per_μm_eV": 3.27, "onset_above_band_gap_eV": 0.28, "onset_of_direct_absorption_at_10_per_μm_eV": 3.69, "direct_absorption_at_589_nm_per_μm": 0, "efficiency_of_an_ideal_solar_cell_0.5_μm_thick_by_direct_absorption_percent": 2.2}, "ground_state": {"method": "r²SCAN", "program": "dft", "energy_above_hull_meV_per_atom": 0, "magnetic_order": "none"}, "notes_on_the_results": {"notes": ["Every transition is moved up by 1.48 eV, which makes the least direct gap 3.10 eV, as in HSE06. The band gap in HSE06 is 2.99 eV, and without phonons nothing is absorbed between the two.", "The transition across r²SCAN's least direct gap, at Γ, is forbidden or nearly so: its Kane energy 2|p|²/m is under 0.01 eV. No transition at that point up to 3.0 eV higher has a mean Kane energy of 1 eV.", "Some polarisation reaches 1 per μm at 3.24 eV, and at 3.38 eV all of them do, a spread of 0.13 eV. The first polarisation lies at 7° from c and the last along b, 90° apart.", "Up to 10 eV, the mean ε₂, smoothed by 0.1 eV, has peaks of 3.3 at 5.0 eV and 3.0 at 6.2 eV.", "Sunlight (AM1.5G) offers 1.9 mA/cm² above the band gap of 2.99 eV, of which a film 500 nm thick on a mirror, with no reflection at its front, absorbs 0.9 by direct transitions. With only the radiative loss of a perfect absorber with that gap, a film's efficiency would be 2.2%.", "Spin–orbit coupling, which is left out, narrows the least direct gap by 0.10 eV, and may move the onsets by as much."]}, "run_times": {"this_property": ["HSE06 single point with band energies (14 atoms, 48 k-points, bands at 4 k-points): 72 s on 16 vCPUs (Intel Xeon 6975P-C).", "r²SCAN single point with independent-particle optics (14 atoms, 100 k-points, 125 bands, k·p interpolation between the k-points): 62 s on 4 vCPUs (AMD EPYC).", "r²SCAN single point with independent-particle optics (14 atoms, 100 k-points, 1 k-point for the optics, 45 empty bands): 27 s on 4 vCPUs (AMD EPYC).", "Together these used 25 vCPU-minutes."]}}